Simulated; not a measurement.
{"formula": "La2Cu2O5", "space_group": "C2/m", "property": "magnetic ground state among collinear orders", "method": {"name": "r²SCAN+U (U = 3 eV on Cu)", "program": "dft", "known_error": "It can choose the wrong order, or give one to a crystal that really has none, and on three antiferromagnets of divalent Cu in our tests, r²SCAN with a U made the strongest coupling 1.3 to 1.9 times the measured one. Its competing phases and elements may have used one too. Put on one zero, their energies agreed within 0.13 meV per atom in nine of ten, but about one magnetic run in fifty ended in another state."}, "notes": ["The moments are spins alone, and a site's is that within a sphere whose radius is about 0.4 of its atom's shortest bond.", "A label such as O2 counts that element's sites, in the structure's order.", "In our tests on ten oxides and oxychlorides of divalent Cu, the gap in r²SCAN with a U missed measured ones by 0.4 eV on average, and was from 1.0 too narrow to 0.4 too wide."], "caution": "Some of these results are doubtful; see the notes after them.", "values": {"magnetic_order": "antiferromagnetic", "kind_of_order_is_decided_in_this_method": true, "net_moment_μB_per_formula_unit": 0.0, "site_moments_μB": {"Cu": [0.56, -0.56], "O2": [0.06, -0.06]}, "list_of_orders": [{"order": "the ground state's order (spins opposed in all of the Cu–Cu pairs at 3.16 Å, all at 3.82 Å, all at 4.05 Å and half at 4.35 Å)", "energy_meV_per_magnetic_atom": -143}, {"order": "spins opposed in none of the Cu–Cu pairs at 3.16 Å, all at 3.82 Å, all at 4.05 Å and half at 4.35 Å", "energy_meV_per_magnetic_atom": -142}, {"order": "spins opposed in all of the Cu–Cu pairs at 3.16 Å, none at 3.82 Å, all at 4.05 Å and half at 4.35 Å", "energy_meV_per_magnetic_atom": -114}, {"order": "spins opposed in none of the Cu–Cu pairs at 3.16 Å, none at 3.82 Å, all at 4.05 Å and half at 4.35 Å", "energy_meV_per_magnetic_atom": -113}, {"order": "parallel spins (0.4 μB on Cu)", "energy_meV_per_magnetic_atom": 0}]}, "structure": {"cell": {"a": 13.112, "b": 4.036, "c": 5.128, "beta": 110.8}, "sites": [["La", "4i", 0.3814, 0, 0.6783], ["Cu", "4i", 0.0969, 0, 0.795], ["O", "2a", 0, 0, 0], ["O", "4i", 0.185, 0, 0.5752], ["O", "4i", 0.412, 0, 0.2066]], "relaxed_in": "r²SCAN+U (U = 3 eV on Cu)", "starting_structure": "a calculated one from the Alexandria database"}, "ground_state": {"method": "r²SCAN+U", "program": "dft", "energy_above_hull_meV_per_atom": 33}, "notes_on_the_results": {"notes": ["By their coarse meshes of k-points, the list's energies can be several meV off.", "Another structure of this formula, a measured one (COD 2005541) in space group Pbam, lies 15 meV per atom below the crystal.", "Spins are opposed in all of the Cu–Cu pairs at 3.19 Å and in all at 3.83 Å. The pairs that O bridges at over 140° are Cu–O–Cu at 3.83 Å (180°) and 4.04 Å (173°), all opposed.", "This is the lowest state found from 13 collinear starts. The list's distances and energies, per Cu, are from rougher runs with fewer k-points, on the structure relaxed from parallel spins. With the two compared states relaxed and with the full k-points, this state lies 144 meV per Cu below parallel spins. The list leaves out further states, from −14.7 up. In the list, the state at 0 is a metal.", "The electrons with a U may settle in several states, and this is the lowest that a search found in this cell."]}}